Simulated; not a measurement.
{"formula": "Sc3PuS4", "space_group": "R-3m", "property": "optical response and colour of a metal", "method": {"name": "r²SCAN", "program": "dft", "known_error": "In our tests on 21 metals, its reflectance near 633 nm missed the measured one by 4 percentage points in the median, but by 19 to 28 in copper, TiN and AuAl₂, and in an earlier test by 38 in VN."}, "notes": ["The spectrum is that of independent particles, without local fields or spin–orbit coupling. The free electrons' damping isn't calculated, but taken as 0.1 eV. The transitions between bands are smeared by 0.1 eV, and their lifetimes, which would smooth peaks and dips, are left out.", "A reflectance is a flat surface's at normal incidence, and the colour is that of its mirror reflection in daylight. They and ε are means over polarisations. The film is free-standing and has that mean ε, and the sunlight is AM1.5G. The sphere is far smaller than the wavelength, and a value for a range is a mean over photon energy.", "These are the figures of the magnetic order that is given, and can change much with that order. The plasma energy and colour can be far off if the moments are false. Correlation, which makes the electrons of a narrow f band heavier, is left out, so the real plasma energies are probably lower. r²SCAN misplaces the f levels of Pu, so the transitions from or to them are unreliable.", "The lowest plasmon is taken as the first energy at which ε₁ rises through zero with an ε₂ under 2, or under 5 if that zero is sharp. The strongest peak of energy loss can lie far higher. Over 8 eV ε₁ often grazes zero, so the plasmon can be many eV wide, and another zero could have counted. Its energy hasn't been tested against measurement.", "The remaining notes are on the crystal's structure and ground state.", "A partly filled 5f shell has several states in r²SCAN, and a calculation can end in one that is up to 0.1 eV per atom above the lowest, with another gap and another ranking of the magnetic orders. In our tests, r²SCAN's volumes for metals with moments on plutonium ran from 6% too small to 10% too large.", "The ground state's moments on plutonium are the spins alone, without the orbital moments that spin–orbit coupling brings. The real moments on plutonium, and their order, may be quite different, and in many such metals they vanish.", "DFT can miss strong correlation in the 5f bands of plutonium, so the real states at the Fermi level may be quite different.", "r²SCAN can give a metal moments that are too large, or that the real one lacks, and can choose the wrong order."], "structure": {"cell": {"a": 3.722, "c": 37.61}, "sites": [["Sc", "3a", 0, 0, 0], ["Sc", "6c", 0, 0, 0.2536], ["Pu", "3b", 0, 0, 0.5], ["S", "6c", 0, 0, 0.1185], ["S", "6c", 0, 0, 0.373]], "relaxed_in": "r²SCAN", "starting_structure": "a calculated one from the Alexandria database"}, "values": {"unscreened_plasma_energy_of_free_electrons_eV": 3.82, "least_unscreened_plasma_energy_over_polarisations_eV": 2.39, "polarisation_of_plasmon_and_onset": "across c", "lowest_plasmon_eV": 18.51, "interband_onset_eV": null, "reflectance_percent": {"450 nm": 31, "550 nm": 54, "633 nm": 63, "650 nm": 64}, "permittivity_at_633_nm": {"ε1": -6.3, "ε2": 6.2}, "interband_ε2": {"0.5 eV": 60, "0.75 eV": 46, "1 eV": 23, "1.25 eV": 13, "1.5 eV": 11, "2 eV": 5.7, "3 eV": 1.9, "5 eV": 5.2}, "plasmonic_quality_−ε1/ε2_at_633_nm": 1.0, "colour_CIELAB": {"L*": 79, "a*": -1, "b*": 26, "C*": 26}, "sunlight_absorbed_by_an_opaque_piece_percent": 39, "daylight_through_a_10_nm_film_percent": 61, "width_of_hyperbolic_range_eV": 0.0, "absorption_of_a_small_sphere_in_water_um2_per_um3": {"400 to 700 nm": 47, "700 to 1350 nm": 7.6}, "mean_interband_ε2_from_800_to_2500_nm": 30}, "ground_state": {"method": "r²SCAN", "program": "dft", "energy_above_hull_meV_per_atom": 13, "magnetic_order": "ferromagnetic"}, "notes_on_the_results": {"notes": ["The free electrons' plasma energy is 3.82 eV (4.4 across c and 2.4 along c). The plasmon is given for light polarised across c, where the crystal conducts best. That polarisation's ε₁ first rises through zero at 2.95 eV, but with an ε₂ of 2.1 that is too damped to count as a plasmon. With such a loss a zero counts only if its width is under a fifth of its energy, and this one's width is 0.95 eV. The lowest zero that is sharp, or has little loss, is the plasmon at 18.51 eV.", "Up to 8 eV, the mean ε₂ of the transitions between bands has a local peak of 7.7 at 5.8 eV. For light polarised across c, the ε₂ of the transitions between bands is already over 1 at 0.3 eV, the lowest energy that is looked at, so no onset is given. A clear window, in which it stays under 1 just above the plasmon, is looked for only where the plasmon lies under 5 eV.", "Between 0.5 and 5 eV, a small sphere of it in water absorbs with its most prominent peak at 2.50 eV, where its cross-section for each volume is 68 μm² per μm³ and ε is −2.4 + 3.3i for the polarisation that absorbs most. The sphere's plasmon needs ε₁ near −3.5 and a small ε₂.", "From 0.3 eV, the lowest energy that is looked at, to 0.60 eV, ε₁ is negative for one polarisation and positive for another, and that is the widest of several such stretches. But to count as hyperbolic it has to be larger in size than ε₂ in both, and no such range is 0.05 eV wide. Within that stretch it comes nearest at 0.48 eV, where ε is −85 + 52i across c and 56 + 104i along c."]}, "run_times": {"this_property": ["r²SCAN single point with independent-particle optics (8 atoms, 784 k-points, 72 empty bands, k·p interpolation between the k-points, spin-polarised): 20 min on 16 vCPUs (Intel Xeon)."]}}